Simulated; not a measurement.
{"material": "amorphous Si₃₂Te₆₃Se₅", "family": "infrared chalcogenide glasses", "design": {"base": "Te", "second": "Se", "second_percent": 5, "third": "Si", "third_percent": 32, "fourth": null, "fourth_percent": 0}, "nominal_atomic_percent": {"Se": 5.0, "Si": 32.0, "Te": 63.0}, "method": "One cell of this glass, which learned potentials quenched from the melt and DFT then relaxed. One cell's values scatter about the glass's. The melts were cooled under a load, which was chosen to bring six trial glasses near their measured densities. So fast a quench leaves more disorder than a real glass has, and the composition may really crystallise or unmix. VASP then calculated the cells in r²SCAN+rVV10 at one k-point, without spin. A learned potential proposes how the ions follow a strain or a field, and directions in which it slides are pinned. That can leave one cell's modulus a fifth too high. The moduli are Voigt's averages, an upper bound. Neighbours are counted within 0.4 Å of the sum of their covalent radii but not across four-membered rings, and their means are over the atoms. The mean bond length averages each kind of bond's median. The formation energy is from the elements' crystals and molecules, with no correction. The electrons' responses are plain r²SCAN's. The spectrum is of independent electrons on a finer mesh, with the empty bands raised by HSE06's shift. Tauc's line is fitted where α is 100,000 to 400,000 per cm. The index is at 1550 nm, from that spectrum alone. The index leaves out the defects' absorption, below the Tauc gap or under 0.25 eV in r²SCAN. A nearly gapless cell's index can be a fifth from the others'.", "check_against_measurements": {"summary": "Against measurements on chalcogenide films and glasses, this method's mean error, and its root-mean-square error in a change, were: density 3% low and 4% (32 cases, and 1 with no value); Young's modulus 14% low and 20% (32 cases); index 7% high and 11% (18 cases); dielectric constant κ 4% high and 24% (8 cases, and 2 with no value); Tauc gap 22% low and 29% (27 cases). Over amorphous materials of all sorts, they were 1% high and 2% for 50 bond lengths, and 1% high and 13% for 53 coordination numbers. Between like materials the Tauc gap did no better than predicting no change. There were too few cases to judge dielectric constant κ. No formation energy or thermal conductivity was compared.", "properties": {"density": {"bar": "met", "least_change_taken_as_resolved": "10%"}, "Young's modulus": {"bar": "missed, with an error in a change of 20%, against a bar of 13% and 44% for predicting no change", "least_change_taken_as_resolved": "22%"}, "refractive index": {"bar": "missed, with an error in a change of 11%, against a bar of 3.5% and 22% for predicting no change", "least_change_taken_as_resolved": "13%"}, "mean bond length": {"bar": "missed, with an error in a change of 2.7% among films, against a bar of 2% and 22% for predicting no change", "least_change_taken_as_resolved": "4%"}, "mean coordination number": {"bar": "missed, with an error in a change of 13% (15% among films), against a bar of 10% and 69% for predicting no change", "least_change_taken_as_resolved": "17%"}}, "failed": {"Tauc gap, between like materials": "an error in a change of 29%, against a bar of 9% and 24% for predicting no change"}}, "atoms_in_the_cell": {"Se": 5, "Si": 32, "Te": 63}, "density_g_per_cm3": 4.338, "youngs_modulus_gpa": 13.736, "mean_coordination": 2.66, "mean_bond_length_angstrom": 2.531, "formation_energy_ev_per_atom": -0.003, "static_dielectric_constant": 11.109, "refractive_index": 2.925, "tauc_gap_ev": 1.132, "bulk_modulus_gpa": 13.11, "shear_modulus_gpa": 5.182, "electronic_dielectric_constant": 8.682, "hse06_gap_between_levels_at_gamma_ev": 0.661, "failures": [], "structure_from_the_learned_potential": {"cubic_cell_side_angstrom": 15.202, "positions_angstrom": {"Se": [[13.952, 10.727, 8.831], [10.47, 9.802, 7.572], [6.395, 14.394, 0.46], [13.541, 5.546, 4.864], [8.407, 11.606, 12.215]], "Si": [[2.696, 13.279, 4.471], [12.598, 3.469, 5.051], [8.135, 13.41, 10.807], [10.04, 13.704, 4.502], [13.865, 1.114, 11.141], [6.144, 14.368, 13.371], [14.166, 2.349, 7.516], [10.092, 7.126, 12.737], [0.482, 6.546, 11.225], [10.696, 10.749, 5.464], [11.495, 8.839, 4.419], [7.729, 4.201, 14.109], [6.26, 12.015, 12.893], [4.647, 15.013, 7.27], [4.435, 9.683, 4.921], [13.561, 7.549, 11.01], [12.679, 9.148, 7.766], [8.144, 6.052, 10.334], [4.415, 4.258, 14.486], [13.935, 12.474, 13.565], [9.987, 5.645, 3.187], [15.099, 5.398, 3.165], [13.912, 9.866, 10.949], [12.856, 14.013, 15.038], [6.599, 1.324, 1.296], [5.954, 13.311, 9.812], [0.419, 4.359, 10.401], [2.165, 4.176, 13.769], [5.994, 5.268, 8.215], [2.284, 7.455, 3.885], [7.315, 6.212, 0.092], [0.63, 12.791, 1.6]], "Te": [[1.919, 8.133, 9.897], [11.638, 0.047, 11.717], [6.826, 0.389, 3.634], [3.868, 15.135, 12.782], [14.868, 10.935, 0.166], [8.611, 8.206, 14.435], [4.716, 11.442, 10.974], [14.605, 0.278, 8.89], [2.722, 0.124, 3.05], [10.695, 3.2, 3.39], [2.179, 4.924, 4.155], [12.536, 6.998, 13.272], [14.152, 3.919, 1.294], [0.556, 13.191, 11.958], [7.527, 5.9, 2.591], [1.278, 2.732, 0.483], [0.294, 0.55, 12.958], [5.306, 1.885, 5.876], [11.634, 6.384, 1.462], [2.275, 8.888, 5.998], [8.425, 4.529, 8.384], [1.104, 6.469, 13.693], [9.478, 8.182, 10.55], [11.41, 9.103, 1.939], [2.326, 14.042, 6.847], [12.764, 6.818, 8.745], [4.87, 12.043, 4.055], [4.746, 0.36, 9.847], [0.814, 11.695, 3.849], [6.254, 13.05, 7.322], [14.315, 14.796, 1.714], [12.226, 12.733, 5.287], [6.434, 9.023, 6.342], [2.92, 13.47, 0.76], [11.823, 3.34, 7.473], [10.073, 6.954, 5.351], [8.724, 2.449, 0.403], [0.27, 7.776, 2.391], [4.216, 3.542, 8.089], [10.573, 0.32, 8.217], [12.209, 11.056, 12.394], [5.597, 6.397, 5.996], [4.657, 2.936, 1.468], [3.065, 10.731, 14.765], [9.982, 12.996, 9.159], [2.434, 3.256, 11.418], [11.909, 1.026, 14.269], [1.107, 9.952, 11.847], [0.653, 4.183, 7.902], [10.921, 12.569, 0.676], [9.151, 0.493, 5.806], [14.37, 1.66, 5.075], [8.141, 0.288, 12.243], [8.552, 11.64, 4.537], [10.094, 14.718, 2.178], [4.41, 8.26, 2.842], [13.382, 3.585, 11.297], [9.443, 4.653, 12.248], [4.906, 6.72, 14.749], [5.803, 10.68, 14.981], [13.776, 9.031, 5.501], [5.884, 3.247, 12.723], [5.725, 6.674, 10.304]]}}, "structure_relaxed_by_dft": {"cubic_cell_side_angstrom": 15.287, "positions_angstrom": {"Se": [[13.962, 10.804, 8.923], [10.511, 9.854, 7.585], [6.575, 14.458, 0.479], [13.614, 5.612, 4.897], [8.401, 11.68, 12.334]], "Si": [[2.738, 13.368, 4.447], [12.678, 3.533, 5.09], [8.138, 13.418, 10.851], [10.13, 13.803, 4.543], [13.926, 1.155, 11.198], [6.102, 14.385, 13.519], [14.281, 2.397, 7.581], [10.174, 7.156, 12.79], [0.496, 6.612, 11.307], [10.771, 10.801, 5.473], [11.599, 8.891, 4.455], [7.797, 4.19, 14.194], [6.229, 12.065, 12.967], [4.701, 15.039, 7.3], [4.523, 9.806, 4.92], [13.666, 7.608, 11.07], [12.721, 9.224, 7.818], [8.132, 6.079, 10.356], [4.439, 4.281, 14.601], [13.975, 12.534, 13.635], [10.029, 5.647, 3.21], [15.165, 5.476, 3.191], [13.969, 9.933, 11.039], [12.896, 13.998, 15.146], [6.668, 1.329, 1.292], [6.015, 13.329, 9.792], [0.424, 4.409, 10.502], [2.185, 4.251, 13.87], [5.955, 5.269, 8.237], [2.28, 7.581, 3.884], [7.391, 6.213, 0.094], [0.703, 12.891, 1.479]], "Te": [[1.915, 8.223, 9.987], [11.71, 0.045, 11.716], [6.916, 0.447, 3.639], [3.764, 15.175, 13.183], [14.987, 10.99, 0.117], [8.721, 8.198, 14.55], [4.706, 11.538, 11.007], [14.745, 0.329, 8.956], [2.743, 0.107, 3.032], [10.678, 3.205, 3.555], [2.183, 5.051, 4.177], [12.622, 6.987, 13.313], [14.233, 4.025, 1.295], [0.494, 13.336, 12.066], [7.562, 5.914, 2.601], [1.295, 2.832, 0.521], [0.2, 0.607, 13.072], [5.351, 1.876, 5.953], [11.673, 6.393, 1.475], [2.334, 9.066, 5.976], [8.4, 4.563, 8.397], [1.106, 6.541, 13.779], [9.477, 8.192, 10.605], [11.474, 9.115, 1.958], [2.356, 14.113, 6.84], [12.827, 6.896, 8.823], [4.952, 12.176, 4.046], [4.966, 0.378, 9.764], [0.937, 11.726, 3.709], [6.303, 13.057, 7.3], [14.458, 14.862, 1.631], [12.292, 12.801, 5.371], [6.512, 9.044, 6.311], [3.11, 13.492, 0.665], [11.921, 3.322, 7.514], [10.169, 6.991, 5.354], [8.802, 2.482, 0.425], [0.234, 7.874, 2.427], [4.195, 3.526, 8.082], [10.619, 0.248, 8.276], [12.247, 11.075, 12.506], [5.546, 6.447, 6.044], [4.692, 2.918, 1.466], [3.058, 10.747, 14.958], [10.017, 13.018, 9.25], [2.458, 3.332, 11.515], [11.802, 0.841, 14.336], [1.077, 10.033, 11.935], [0.631, 4.281, 7.994], [11.041, 12.54, 0.821], [9.161, 0.431, 5.904], [14.513, 1.769, 5.121], [7.946, 0.276, 12.188], [8.672, 11.705, 4.467], [10.235, 14.785, 2.209], [4.415, 8.389, 2.829], [13.472, 3.625, 11.37], [9.454, 4.724, 12.28], [4.976, 6.737, 14.838], [5.83, 10.622, 14.983], [13.877, 9.097, 5.576], [5.918, 3.261, 12.836], [5.715, 6.663, 10.362]]}}, "run_times": ["melt and quench on a learned NEP in LAMMPS, and an anneal on PET-MAD-S 1.6, 6 runs (100 atoms): 606 to 1,341 s each on 4 vCPUs (AMD EPYC, Intel Xeon).", "r²SCAN+rVV10 relaxation in VASP, 6 runs (100 atoms): 476 to 884 s each on 16 vCPUs (AMD EPYC, Intel Xeon).", "r²SCAN response to a field in VASP, 4 runs (100 atoms): 931 to 3,023 s each on 16 vCPUs (AMD EPYC, Intel Xeon).", "r²SCAN+rVV10 force constants in VASP, 4 runs (100 atoms): 528 to 917 s each on 16 vCPUs (Intel Xeon).", "r²SCAN+rVV10 elastic constants in VASP, 6 runs (100 atoms): 846 to 1,518 s each on 16 vCPUs (AMD EPYC, Intel Xeon).", "HSE06 levels in VASP, 4 runs (100 atoms): 139 to 203 s each on 16 vCPUs (AMD EPYC, Intel Xeon).", "r²SCAN optical spectrum in VASP, 4 runs (100 atoms): 429 to 609 s each on 16 vCPUs (AMD EPYC, Intel Xeon)."]}